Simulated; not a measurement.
{"formula": "Sr3Pt4Al4", "space_group": "I-43m", "property": "surface energy and work function", "of": {"face": "(2 1 1)", "terminations": ["Sr2Al, with 2 Pt at 0.41 Å beneath it as cut", "2 Al, with SrPtAl at 0.82 Å beneath it as cut"]}, "method": {"name": "r²SCAN on a slab", "program": "dft", "known_error": "In our r²SCAN tests, work functions were 0.2 eV too low on average and up to 0.7 (37 faces of 16 crystals), and five elements' mean surface energies within 21% of measurement; compounds' are untested."}, "notes": ["The surface stress is rough: in our test on one face of a metal, it went from 0.8 to 1.9 N/m with the mesh and the thickness.", "The cut breaks 15.9 Sr–Pt (3.22 to 3.76 Å), 10.6 Sr–Al (3.25 Å), 7.9 Pt–Al (2.50 to 2.57 Å) and 5.3 Sr–Sr (3.93 Å) bonds per nm², for the two new faces together.", "The slab's two sides differ, so its energy and stress are their means, and any pair of numbers is in the order of the terminations.", "The slab is bare and stoichiometric. A learned potential (PET-OMat) chose its cut and starting positions, from which r²SCAN relaxed it, with its middle held. A reconstruction may have been missed, and no other thickness was tried.", "The values leave out spin–orbit coupling."], "values": {"mean_surface_energy_J_per_m2": 1.15, "work_function_eV": [2.92, 3.68], "mean_tensile_surface_stress_averaged_over_directions_N_per_m": 1.1, "outer_atoms_move_out_from_slab_middle_A": [{"Al": 0.0, "Sr": -0.1}, {"Al": 0.05}]}, "structure": {"cell": {"a": 7.854}, "sites": [["Sr", "6b", 0, 0.5, 0.5], ["Pt", "8c", 0.1884, 0.1884, 0.1884], ["Al", "8c", 0.3724, 0.3724, 0.3724]], "relaxed_in": "r²SCAN", "starting_structure": "a calculated one from the Alexandria database", "slab": {"atoms": 44, "thickness_A": 12.8, "surface_cell": {"a": 6.8, "b": 11.11, "gamma": 90.0}}}, "ground_state": {"method": "r²SCAN", "program": "dft", "energy_above_hull_meV_per_atom": 21, "magnetic_order": "none"}, "notes_on_the_results": {"notes": ["Another cut of this face gives 1.14 J/m², as the mean of its two sides."]}, "run_times": {"this_property": ["The learned potential PET-OMat, first guess at the structure, which DFT may not use (11 atoms): 9 s on 4 vCPUs (Intel Xeon).", "The learned potential PET-OMat, screening and relaxations of candidate slabs, 3 runs (at most 112 atoms): from 2.0 min (1 face) to 4.0 min (8 faces) on 16 vCPUs (AMD EPYC), summing to 8.2 min.", "r²SCAN relaxation in a fixed cell, 5 runs (cell with vacuum): from 19 s (33 atoms, 25 k-points, 4 steps) to 69 s (44 atoms, 24 k-points, 5 steps) on 16 vCPUs, summing to 3.9 min.", "r²SCAN single point, 7 runs: from 22 s (22 atoms, 64 k-points, cell with vacuum) to 78 s (22 atoms, 420 k-points) on 16 vCPUs, summing to 6.2 min.", "r²SCAN single point, 2 runs (11 atoms): 2.5 min (768 k-points) and 4.0 min (833 k-points) on 4 vCPUs (Intel Xeon).", "Together these used 5.3 vCPU-hours.", "These runs were for 5 cuts of its faces together."]}}